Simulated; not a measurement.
{"formula": "Tl2Sc2TeS6", "space_group": "C2/m", "property": "relaxed structure and formation energy", "method": {"name": "r²SCAN+rVV10", "program": "our DFT code"}, "notes": ["A learned potential took the relaxation's first steps, and DFT finished it. No distortion of lower symmetry was looked for, except any that an order of spins or orbitals brings, so the crystal may be unstable against one.", "The values with spin–orbit coupling rest on a further run, with no atom moved. All the others leave it out. In our tests on six compounds, our DFT code and VASP differed by 0.01 eV per atom on average in the coupling's effect on the formation energy.", "The hull is built from a list of measured and predicted phases of these elements, in the same method. Most of those were relaxed by a learned potential and then loosely by DFT, which in a few left the potential's cell as it was.", "In our tests the cohesive energies of 22 transition metals missed by 0.4 eV per atom on average, and a compound carries its elements' errors in proportion.", "Without spin–orbit coupling, which lowers free atoms of Tl, Pb, Bi and Po, the cohesive energy is too high.", "A label such as S1 counts that element's sites, in the structure's order.", "Our list of phases has no other structure of this formula, so none was compared.", "The gap in r²SCAN+rVV10 is typically 20 to 30% too narrow, by our tests.", "With spin–orbit coupling a gap in r²SCAN+rVV10 is usually too narrow, so it needn't be nearer the real one than the gap without."], "structure": {"cell": {"a": 6.553, "b": 11.343, "c": 7.774, "beta": 106.49}, "sites": [["Tl", "4g", 0, 0.1669, 0], ["Sc", "4h", 0, 0.3323, 0.5], ["Te", "2c", 0, 0, 0.5], ["S", "4i", 0.2757, 0, 0.3079], ["S", "8j", 0.2352, 0.1687, 0.6926]], "relaxed_in": "r²SCAN+rVV10", "before_relaxation": {"source": "a calculated one from the Alexandria database", "space_group": "C2/m", "cell": {"a": 6.612, "b": 11.44, "c": 7.881, "beta": 106.38}, "sites": [["Tl", "4g", 0, 0.1669, 0], ["Sc", "4h", 0, 0.3322, 0.5], ["Te", "2c", 0, 0, 0.5], ["S", "4i", 0.2759, 0, 0.3105], ["S", "8j", 0.2337, 0.1691, 0.6898]]}}, "values": {"formation_energy_eV_per_atom": -1.15, "energy_above_hull_meV_per_atom": 19, "cohesive_energy_eV_per_atom": 4.25, "band_gap_eV": 1.49, "gap_is_direct": false, "least_direct_gap_eV": 1.87, "density_g_per_cm3": 4.91, "volume_Å3_per_atom": 25.18, "magnetic_order": "none", "formation_energy_with_spin_orbit_eV_per_atom": -1.118, "band_gap_with_spin_orbit_eV": 1.33, "least_direct_gap_with_spin_orbit_eV": 1.71, "dimensions_of_bonding": 3, "is_polar": false, "nearest_neighbours_Å": {"Sc–S": 2.59, "Te–S": 2.64, "Tl–S": 3.14}, "neighbours": {"Tl": "6 S (2 at 3.14, 2 at 3.18 and 2 at 3.19 Å) and 3 Tl (2 at 3.78 and 1 at 3.79 Å)", "Sc": "6 S (2 at 2.59 and 4 at 2.60 Å) [ScS₆ octahedron, angles 86 to 93°]", "Te": "6 S (4 at 2.64 and 2 at 2.65 Å) [TeS₆ octahedron, angles 86 to 94°]", "S1": "2 Sc at 2.60 Å, 1 Te at 2.65 Å and 2 Tl at 3.18 Å", "S2": "2 Sc at 2.59 and 2.60 Å, 1 Te at 2.64 Å and 2 Tl at 3.14 and 3.19 Å"}, "shortest_distances_of_other_pairs_Å": {"Sc–Sc": 3.77}, "lowest_mixture_of_other_formulas": [{"formula": "TlScS2", "space_group": "P6_3/mmc", "share_of_atoms": 0.727, "formation_energy_eV_per_atom": -1.608, "structure_is_from": "the Materials Project"}, {"formula": "S", "share_of_atoms": 0.182}, {"formula": "Te", "share_of_atoms": 0.091}], "energy_above_that_mixture_meV_per_atom": 19}, "notes_on_the_results": {"notes": ["Through its 6 S, Tl shares edges with 3 Tl, 4 Sc and 2 Te, and corners with 4 Sc and 2 Te. Through its 6 S, Sc shares edges with 4 Tl, 3 Sc and 3 Te, and corners with 4 Tl. Through its 6 S, Te shares edges with 4 Tl and 6 Sc, and corners with 4 Tl.", "The formation energy is relative to hcp Tl, hcp Sc (ferromagnetic in r²SCAN+rVV10, unlike the real metal; the moments lower that metal by about 40 meV per Sc atom), trigonal Te and orthorhombic S₈.", "No moments survive from a start with parallel spins.", "The band gap is indirect, from the zone-boundary point k = (0, 0, 0.5) to the zone-boundary point k = (0.5, 0.5, −0.5). The least direct gap lies at a point near k = (0.23, 0.13, −0.51). Here k is in the reciprocal axes of the conventional cell."], "on_the_method": {"known_error": "On compounds with a large volume per atom in our tests, it missed measured formation enthalpies by 0.06 eV per atom and volumes by 1.7% on average. Its competing phases and elements may have used any of our builds. Put on one zero, their energies agreed within 0.13 meV per atom in nine of ten, but about one magnetic run in fifty ended in another state."}}, "run_times": {"relaxation_and_ground_state": ["The learned potential PET-MAD, first guess at the structure, which DFT may not use (11 atoms): 12 s on 4 vCPUs (AMD EPYC).", "Our DFT code, r²SCAN+rVV10 single point, 2 runs (11 atoms): 9 s (3×3×3 k-mesh) and 19 s (32 k-points, spin-polarised) on 4 vCPUs (Intel Xeon).", "Our DFT code, r²SCAN+rVV10 relaxation, 2 runs (11 atoms): 5 s (32 k-points, 6 steps) and 9 s (180 k-points, 2 steps) on 16 vCPUs (AMD EPYC).", "Our DFT code, r²SCAN+rVV10 single point with band energies, 2 runs (11 atoms, 32 k-points): 6 s (bands at 52 k-points) and 13 s (bands at 84 k-points) on 16 vCPUs.", "Our DFT code, r²SCAN+rVV10 single point with band energies, 3 runs (11 atoms, 32 k-points, bands at 15 k-points): 14 to 16 s each on 4 vCPUs (Intel Xeon), summing to 45 s.", "Our DFT code, r²SCAN+rVV10+SOC single point with band energies, 2 runs (11 atoms, 3×3×3 k-mesh): 11 s (bands at 13 k-points) and 12 s (with a search for the band edges over many further k-points) on 16 vCPUs (Intel Xeon).", "Together these used 21 vCPU-minutes."]}}